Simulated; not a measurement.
{"formula": "LaRhIn", "space_group": "C2/m", "property": "electric field gradients and quadrupole couplings", "method": {"name": "r²SCAN", "program": "dft", "known_error": "In our tests on 74 crystals, 83 quadrupole couplings of various elements lay typically 10% from the measured ones, and within 25% four times in five, though small ones can be far off."}, "notes": ["The gradients are for atoms at rest. Vzz is the tensor's principal value of largest size. A coupling is the size of eQVzz/h, for the isotope's tabulated quadrupole moment Q (Stone, IAEA, INDC(NDS)-0833, 2021).", "Spin–orbit coupling is left out, which can move the gradients at and beside In. In our tests it moved some heavy elements' by next to nothing, and Bi's in Bi₂Se₃ by over half."], "caution": "Some of these results are doubtful; see the notes after them.", "structure": {"cell": {"a": 11.875, "b": 4.821, "c": 5.188, "beta": 103.43}, "sites": [["La", "4i", 0.1306, 0, 0.3196], ["Rh", "4i", 0.1963, 0, 0.8527], ["In", "4i", 0.4162, 0, 0.2002]], "relaxed_in": "r²SCAN", "starting_structure": "a calculated one from the Alexandria database"}, "values": {"sites": {"La": {"Vzz_1e21_V_per_m2": 7.95, "asymmetry": 0.16, "isotope": "139La", "quadrupole_coupling_size_MHz": 39.6, "highest_NQR_line_MHz": 8.46}, "Rh": {"Vzz_1e21_V_per_m2": 20.8, "asymmetry": 0.46}, "In": {"Vzz_1e21_V_per_m2": 10.3, "asymmetry": 0.89, "Vzz_axis": "along c", "isotope": "115In", "quadrupole_coupling_size_MHz": 192, "highest_NQR_line_MHz": 29.9}}}, "ground_state": {"method": "r²SCAN", "program": "dft", "energy_above_hull_meV_per_atom": 0, "magnetic_order": "none"}, "notes_on_the_results": {"notes": ["By Löwdin's projections, In's p orbital along the axis of Vzz holds 0.69 electrons, and the two across it 0.77 each on average. These counts move charge from anions to cations, so they compare only between sites with like neighbours, and to about 0.03 electron. In our tests an imbalance of under 0.2 electron followed the gradient poorly.", "At La and Rh, a coarser mesh of k-points may change the gradient by up to a quarter, or by 0.04 × 10²¹ V/m² where it is small.", "Where the asymmetry is near 1, Vzz's sign and axis say little."]}, "run_times": {"this_property": ["r²SCAN single point with electric field gradients, 2 runs (6 atoms): 14 s (1,350 k-points) and 26 s (2,808 k-points) on 16 vCPUs (AMD EPYC).", "r²SCAN single point (6 atoms, 750 k-points): 13 s on 16 vCPUs (AMD EPYC).", "Together these used 14 vCPU-minutes."]}}